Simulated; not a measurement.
{"formula": "ZrCl", "space_group": "P-3m1", "property": "plasma frequency and Fermi velocity", "method": {"name": "r²SCAN+rVV10", "program": "The DFT code and BoltzTraP2 26.3.1", "known_error": "In our tests on 28 metals, its plasma frequencies missed the measured ones by 13% in the median and were mostly too high, most of all in the magnets Fe and FeSn, at 1.7 and 2.6 times the measured."}, "notes": ["BoltzTraP2 interpolated the bands from 619 irreducible k-points. The sums over the Fermi surface are at 300 K, without spin–orbit coupling. The plasma frequency is Drude's, unscreened. All electrons are taken to have one mean free path λ, which isn't calculated. Correlations that make electrons heavier are left out.", "These are the figures of the magnetic order that is given, and can change much with that order.", "The remaining notes are on the crystal's structure and ground state.", "Without a U, r²SCAN+rVV10 can turn an insulating oxide or halide with moments into a metal.", "r²SCAN+rVV10 can give a metal moments that are too large, or that the real one lacks, and can choose the wrong order."], "caution": "Some of these results are doubtful; see the notes after them.", "values": {"plasma_frequency_eV": 2.27, "rms_fermi_velocity_1e5_m_per_s": 3.53, "resistivity_times_mean_free_path_1e-16_ohm_m2": 34.3, "lowest_plasma_frequency_eV": 0.15, "highest_plasma_frequency_eV": 2.78, "resistivity_times_mean_free_path_along_best_axis_1e-16_ohm_m2": 22.9, "resistivity_times_mean_free_path_along_worst_axis_1e-16_ohm_m2": null, "spin_polarisation_of_current_percent": 53}, "structure": {"cell": {"a": 3.334, "c": 9.194}, "sites": [["Zr", "2d", "1/3", "2/3", 0.1363], ["Cl", "2d", "1/3", "2/3", 0.6683]], "relaxed_in": "r²SCAN+rVV10", "starting_structure": "a calculated one from the Materials Project"}, "ground_state": {"method": "r²SCAN+rVV10", "program": "dft", "energy_above_hull_meV_per_atom": 74, "magnetic_order": "ferromagnetic", "kind_of_order_is_decided_in_this_method": false}, "notes_on_the_results": {"notes": ["The plasma frequency is 2.78 eV in the ab plane and 0.15 along c, with a root mean square of 2.27.", "The resistivity times λ is 22.9 × 10⁻¹⁶ Ω m² in the ab plane and 5500 along c, with a harmonic mean of 34.3. A product of over 999 isn't given as a value, since it is only rough, and the k-mesh's noise can make it far too low.", "The mean plasma frequency is 1.99 eV for the majority spin and 1.10 eV for the minority spin, which add in squares. In these sums the two spins have 0.26 and 0.09 states per eV and atom, with root-mean-square velocities of 3.56 and 3.47 × 10⁵ m/s. With one relaxation time, the current's spin polarisation is 53%, in favour of the majority spin.", "A plasma frequency under 0.2 eV may be mostly the k-mesh's noise.", "The remaining notes are on the crystal's structure and ground state.", "The crystal lies 74 meV per atom above another structure of this formula, one from the Materials Project in space group R-3m.", "The magnetic order is undecided, since the lowest states are too close to rank with confidence."]}, "run_times": {"this_property": ["r²SCAN+rVV10 single point with band energies, 5 runs (4 atoms, 3,087 k-points, spin-polarised): from 11 s (bands at 619 k-points) to 13 s (bands at 320 k-points) on 16 vCPUs (AMD EPYC), summing to 62 s.", "BoltzTraP2, band interpolation and Boltzmann transport, 3 runs (4 atoms, 4 bands): from 4 s (99 irreducible k-points) to 4 s (619 irreducible k-points) on 4 vCPUs (AMD EPYC), summing to 12 s.", "Together these used 17 vCPU-minutes."]}}